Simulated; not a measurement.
{"formula": "MgCd2S3", "space_group": "Imm2", "property": "point defect", "of": {"defect": "In on Cd's site"}, "method": {"name": "DD-RSH-CAM supercell at one k-point, with the atoms held where r²SCAN left them after a search in PBEsol, and corrected for its size", "program": "VASP 6.6.1, with our DFT code for the band gap and the permittivities, and pydefect 0.10.1 for the correction", "known_error": "Seventeen donors' levels were 0.19 eV from measured ones on average, but the six deeper than 0.1 eV were 0.4 off and the worst 1.7."}, "notes": ["Charges from +1 to −1 were calculated, in a supercell of 48 atoms whose images lie 10.1 Å apart. There, at one mean-value k-point, away from Γ, VASP relaxed ten defect structures with PBEsol, and then, with r²SCAN, the best at each charge that the defect held. A relaxation stops, often at its first step in the second functional, once it is predicted to gain under 4 meV more in the first or 8 meV in the second, and that gain is counted. One that runs out of steps may have up to 50 meV left. The size correction (after Kumagai and Oba) uses a static permittivity of 7.9 to 8.0 by axis.", "VASP then ran DD-RSH-CAM on four of the defect's structures and on the perfect cell, with the atoms held. Those are the states that were stable in r²SCAN or might become so, and the hybrid hasn't tested any other charge. The valence-band top is the perfect cell's highest level, moved by r²SCAN's step from its k-point to the true top, and the gap of 3.5 eV is DD-RSH-CAM's by our DFT code. DD-RSH-CAM's share of exact exchange falls from 100% at short range to 21% at long range, which is the inverse of the crystal's electronic permittivity, and is half way between at 0.4 Å.", "Only the nearest neighbours are listed, so longer bonds may be left out.", "A shallow level's depth isn't the hybrid's own, since the model takes its mass and permittivity from the study in r²SCAN.", "The remaining notes are on the crystal's structure and ground state.", "The gap in r²SCAN is typically 20 to 30% too narrow, by our tests."], "caution": "Some of these results are doubtful; see the notes after them.", "values": {"host_band_gap_eV": 3.51, "stable_charges": [1, 0], "further_charges_may_be_stable": true, "transition_levels": [{"charges": "+1/0", "above_valence_band_eV": 3.46, "below_conduction_band_eV": 0.05, "kind": "shallow donor"}]}, "structure": {"cell": {"a": 4.107, "b": 12.308, "c": 5.796}, "sites": [["Mg", "2a", 0, 0, 0], ["Cd", "4d", 0, 0.3347, 0.0031], ["S", "2b", 0, 0.5, 0.2676], ["S", "4d", 0, 0.162, 0.2444]], "relaxed_in": "r²SCAN", "starting_structure": "a calculated one from the Alexandria database"}, "ground_state": {"method": "r²SCAN", "program": "our DFT code", "energy_above_hull_meV_per_atom": 12, "magnetic_order": "none"}, "notes_on_the_results": {"notes": ["As the Fermi level rises through the gap, the defect's charge goes from +1 to 0. (+1/0) is shallow: no deeper state of its electron was found, and a hydrogen-like model with a calculated band mass of 0.22 free-electron masses binds it by roughly 0.047 eV. No negative state was found to be stable in the gap (but no starting structure put a second electron into the first one's distortion).", "Counting from the valence-band top, the study from r²SCAN's energies, in HSE06's gap of 2.8 eV, has (+1/0) at 2.57 eV. That puts (+1/0) 0.21 eV below HSE06's conduction-band bottom. That study's energy at a charge of 0 isn't plain r²SCAN's, whose self-interaction tends to spread a carrier. The trapped electron's energy is taken from its orbital, as calculated in the same structure without that carrier. Not all of that study's levels are settled.", "At a charge of +1, it has 4 S at 2.47 Å, where Cd had 4 S at 2.54 Å.", "Another form of this crystal is 5 meV per atom lower, so this one may be unstable to a distortion that this supercell can't hold."]}, "run_times": {"this_property": ["Our DFT code, r²SCAN DFPT permittivity and Born charges with their ground state (6 atoms, 120 k-points, further k-points of its own for the field's response): 19 s on 16 vCPUs (AMD EPYC).", "Our DFT code, RPA@r²SCAN dielectric matrix at one q-point with its ground state (6 atoms, 9 k-points, 1,315 empty bands, 150 eV screening cutoff): 40 s on 16 vCPUs (AMD EPYC).", "Our DFT code, DD-RSH-CAM single point (6 atoms, 72 k-points): 22 s on 16 vCPUs (AMD EPYC).", "Our DFT code, r²SCAN single point (6 atoms, 64 k-points): 7 s on 4 vCPUs (AMD EPYC).", "Our DFT code, HSE06 single point (6 atoms, 72 k-points): 27 s on 16 vCPUs (AMD EPYC).", "Our DFT code, r²SCAN single point with band energies (6 atoms, 135 k-points, bands at 4 k-points): 7 s on 4 vCPUs (AMD EPYC).", "Our DFT code, r²SCAN DFPT Γ-point phonons, permittivity and Born charges with their ground state (6 atoms, 120 k-points, further k-points of its own for the field's response): 30 s on 16 vCPUs (AMD EPYC).", "pydefect, finite-size charge corrections, 15 runs: 2 to 3 s each on 4 vCPUs (AMD EPYC), summing to 35 s.", "Its runs, timed or not, include those on the perfect crystal, and the semilocal search for the defect's structures."]}}